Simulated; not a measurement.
{"material": "Ru(0001) on ZrO₂(001) (tetragonal zirconia structure)", "family": "metal films on oxides and halides", "design": {"metal": "Ru(0001)", "substrate": "t-ZrO2(001)"}, "interface": "Ru(0001) on ZrO₂(001) (tetragonal zirconia structure)", "metal_structure": "hcp", "model": "A clean film on a clean face, at 0 K. It is strained to a common cell with at least six of its atoms to a layer, and never to a smaller one or a multiple of that, even where the two lattices match, so it usually meets the face at many different sites. The work of adhesion is the work to part them, or twice the metal's surface energy if that is less. The contact angle follows from it by the Young–Dupré equation.", "method": "r²SCAN+rVV10 with PAW at 450 eV, in the DFT code. The learned potential PET-MAD searched for the face's reconstruction and the film's placing, and DFT relaxed the lowest that it found, with the ceramic's lower half held and the film's outer layers rigid. There is no dipole correction. Each material's crystal and surface energy, and an insulator's band edges, were calculated once beforehand, and aren't among this design's timed runs.", "check_against_measurements": {"summary": "The work of adhesion was compared with published wetting, mostly read at second hand (Harding 1970, Ogino 1973, Li 1992, Gladkikh 2015, and others). Nearly all is of liquid drops, whose works were divided by 0.78, the median ratio of the liquids' measured tensions to the calculated surface energies. On 46 pairs, changes were 0.73 J/m² off, against 0.84 for predicting none, but changes of substrate alone were no better than predicting none, and Fe, Co and Ni on silica came out about 1 J/m² too low. So the least change is supported only for a change of metal. A single contact angle, fitted to all pairs, does better, at 0.60. Pairs that reacted in the laboratory were left out, though some are allowed here, such as Ti on MgO. The angle was not scored, and the height and the barrier are unchecked. Three pairs that were found later, on Y₂O₃ and BaTiO₃, were missed by 0.4 to 0.6 J/m², and leave those figures nearly as they are. Only 16 of the listed crystals were compared, so the rest are unchecked, as are films of Sb, Bi and compounds.", "properties": {"work of adhesion": {"bar": "missed, with an error in a change of 0.73 J/m² where at most 0.45 was allowed, and 73% of signs right where 80% were needed", "least_change_taken_as_resolved": "0.8 J/m²"}}, "failed": {"a work of adhesion's change between two substrates": "an error in a change of 0.68 J/m², against a bar of 0.45 and 0.60 for predicting no change"}}, "work_of_adhesion_J_per_m2": 1.66, "work_to_part_J_per_m2": 1.66, "work_to_part_before_sides_relax_J_per_m2": 2.11, "work_to_part_by_PET_MAD_J_per_m2": 1.08, "given_back_as_sides_relax_J_per_m2": {"film": 0.05, "ceramic": 0.4}, "contact_angle_degrees": 119, "metal_surface_energy_J_per_m2": 3.24, "ceramic_surface_energy_mean_of_both_faces_J_per_m2": 1.67, "first_layer_above_highest_ceramic_atom_angstrom": 1.79, "first_layer_to_nearest_ceramic_atom": {"Ru–O": {"least_angstrom": 2.03, "mean_angstrom": 2.45, "film_atoms": 12, "film_atoms_near_the_least": 8, "near_means_within_angstrom": 0.35}, "Ru–Zr": {"least_angstrom": 2.91, "mean_angstrom": 3.22, "film_atoms": 12, "film_atoms_near_the_least": 8, "near_means_within_angstrom": 0.35}}, "in_the_top_angstrom_of_a_cell_of_the_bare_face": "1 O and 1 Zr", "area_angstrom2": 77.5, "film_principal_strains": [0.0482, -0.0212], "angle_as_laid_between_film_shortest_in_plane_bond_and_face_shortest_repeat_degrees": 0.0, "k_mesh": [3, 3, 1], "electron_barrier_with_HSE06_edges_eV": 1.64, "ceramic_HSE06_gap_on_its_mesh_eV": 5.71, "barrier_range_over_the_middle_atoms_eV": 0.29, "barrier_definition": "The bulk's HSE06 conduction edge, lined up on the electrostatic potential at the slab's middle atoms, less the slab's r²SCAN+rVV10 Fermi level. The range is the span of those atoms' line-ups. That span is between single sites of a thin, relaxed slab, and isn't the mean's error. In 173 test designs the innermost atoms alone moved the mean by at most about 0.25 eV.", "bulk_HSE06_and_r2SCAN_edges_seconds_on_16_CPUs": 43, "structure_relaxed_by_PET_MAD": {"cell_angstrom": [[3.593, 7.187, 0.0], [-7.187, 7.187, 0.0], [0.0, 0.0, 29.091]], "elements": ["O", "O", "O", "O", "O", "O", "Zr", "Zr", "Zr", "Zr", "Zr", "Zr", "O", "O", "O", "O", "O", "O", "O", "O", "O", "O", "O", "O", "Zr", "Zr", "Zr", "Zr", "Zr", "Zr", "O", "O", "O", "O", "O", "O", "O", "O", "O", "O", "O", "O", "Zr", "Zr", "Zr", "Zr", "Zr", "Zr", "O", "O", "O", "O", "O", "O", "O", "O", "O", "O", "O", "O", "Zr", "Zr", "Zr", "Zr", "Zr", "Zr", "O", "O", "O", "O", "O", "O", "Ru", "Ru", "Ru", "Ru", "Ru", "Ru", "Ru", "Ru", "Ru", "Ru", "Ru", "Ru", "Ru", "Ru", "Ru", "Ru", "Ru", "Ru", "Ru", "Ru", "Ru", "Ru", "Ru", "Ru", "Ru", "Ru", "Ru", "Ru", "Ru", "Ru", "Ru", "Ru", "Ru", "Ru", "Ru", "Ru", "Ru", "Ru", "Ru", "Ru", "Ru", "Ru", "Ru", "Ru", "Ru", "Ru", "Ru", "Ru"], "positions_angstrom": [[-1.832, 3.592, 5.5], [-1.832, 7.185, 5.5], [-1.832, 10.779, 5.5], [-5.426, 7.185, 5.5], [1.761, 3.592, 5.5], [1.761, 7.185, 5.5], [-0.037, 10.779, 6.444], [-3.631, 7.185, 6.444], [-3.631, 10.779, 6.444], [3.556, 7.185, 6.444], [-0.037, 3.592, 6.444], [-0.037, 7.185, 6.444], [-3.624, 5.389, 7.387], [-3.624, 8.982, 7.387], [-3.624, 12.576, 7.387], [-0.031, 1.795, 7.387], [-0.031, 5.389, 7.387], [-0.031, 8.982, 7.387], [-1.818, 3.592, 8.101], [-1.818, 7.186, 8.101], [-1.818, 10.779, 8.101], [-5.412, 7.186, 8.101], [1.775, 3.592, 8.101], [1.775, 7.186, 8.101], [-1.796, 5.389, 9.085], [-1.796, 8.983, 9.085], [-5.389, 5.389, 9.085], [-5.389, 8.983, 9.085], [1.798, 5.389, 9.085], [-1.796, 1.796, 9.085], [-3.594, 5.39, 10.118], [-3.594, 8.984, 10.118], [-3.594, 12.577, 10.118], [0.0, 1.797, 10.118], [-0.0, 5.39, 10.118], [0.0, 8.984, 10.118], [-1.791, 3.594, 10.785], [-1.804, 7.187, 10.734], [-1.796, 10.784, 10.736], [-5.402, 7.183, 10.733], [1.785, 3.591, 10.784], [1.785, 7.188, 10.758], [0.003, 10.776, 11.707], [-3.593, 7.182, 11.706], [-3.573, 10.78, 11.7], [-3.588, 14.366, 11.717], [0.011, 3.582, 11.746], [-0.007, 7.18, 11.724], [-3.686, 5.372, 12.725], [-3.744, 8.996, 12.718], [-3.739, 12.557, 12.723], [-0.139, 1.794, 12.781], [-0.119, 5.368, 12.784], [-0.137, 8.996, 12.712], [-1.952, 3.58, 13.539], [-1.919, 7.18, 13.357], [-1.956, 10.785, 13.421], [-5.538, 7.18, 13.36], [1.61, 3.586, 13.546], [1.627, 7.183, 13.419], [-1.946, 5.421, 14.36], [-1.85, 8.974, 14.316], [-1.956, 12.588, 14.341], [-5.437, 8.939, 14.361], [1.629, 5.417, 14.406], [1.755, 8.944, 14.404], [-3.769, 5.736, 15.222], [-3.618, 8.647, 15.217], [-3.723, 12.958, 15.221], [-0.038, 1.506, 15.439], [-0.172, 5.674, 15.438], [-0.1, 8.674, 15.227], [-1.944, 10.88, 17.287], [-0.402, 8.528, 17.242], [1.056, 6.076, 17.229], [-4.648, 10.862, 17.296], [-3.198, 8.533, 17.214], [-1.584, 6.094, 17.271], [-0.136, 3.706, 17.304], [-5.897, 8.537, 17.231], [-4.236, 5.986, 17.201], [-2.792, 3.7, 17.294], [2.285, 8.521, 17.238], [-3.439, 13.187, 17.235], [-3.289, 11.707, 19.335], [-1.794, 9.283, 19.3], [-0.293, 6.94, 19.333], [1.205, 4.542, 19.333], [-4.488, 9.273, 19.301], [-2.999, 6.919, 19.262], [-1.493, 4.523, 19.346], [-0.006, 2.146, 19.34], [-5.668, 6.881, 19.261], [-0.606, 11.715, 19.33], [0.901, 9.29, 19.31], [2.416, 6.908, 19.281], [-1.916, 10.895, 21.463], [-0.419, 8.499, 21.463], [1.078, 6.104, 21.463], [-4.611, 10.895, 21.463], [-3.114, 8.499, 21.463], [-1.617, 6.104, 21.463], [-0.119, 3.708, 21.463], [-5.809, 8.499, 21.463], [-4.312, 6.104, 21.463], [-2.814, 3.708, 21.463], [2.276, 8.499, 21.463], [-3.413, 13.29, 21.463], [-3.314, 11.693, 23.591], [-1.816, 9.298, 23.591], [-0.319, 6.902, 23.591], [1.178, 4.506, 23.591], [-4.511, 9.298, 23.591], [-3.014, 6.902, 23.591], [-1.517, 4.506, 23.591], [-0.02, 2.111, 23.591], [-5.709, 6.902, 23.591], [-0.618, 11.693, 23.591], [0.879, 9.298, 23.591], [2.376, 6.902, 23.591]]}, "structure_relaxed_by_DFT": {"cell_angstrom": [[3.593, 7.187, 0.0], [-7.187, 7.187, 0.0], [0.0, 0.0, 29.091]], "elements": ["O", "O", "O", "O", "O", "O", "Zr", "Zr", "Zr", "Zr", "Zr", "Zr", "O", "O", "O", "O", "O", "O", "O", "O", "O", "O", "O", "O", "Zr", "Zr", "Zr", "Zr", "Zr", "Zr", "O", "O", "O", "O", "O", "O", "O", "O", "O", "O", "O", "O", "Zr", "Zr", "Zr", "Zr", "Zr", "Zr", "O", "O", "O", "O", "O", "O", "O", "O", "O", "O", "O", "O", "Zr", "Zr", "Zr", "Zr", "Zr", "Zr", "O", "O", "O", "O", "O", "O", "Ru", "Ru", "Ru", "Ru", "Ru", "Ru", "Ru", "Ru", "Ru", "Ru", "Ru", "Ru", "Ru", "Ru", "Ru", "Ru", "Ru", "Ru", "Ru", "Ru", "Ru", "Ru", "Ru", "Ru", "Ru", "Ru", "Ru", "Ru", "Ru", "Ru", "Ru", "Ru", "Ru", "Ru", "Ru", "Ru", "Ru", "Ru", "Ru", "Ru", "Ru", "Ru", "Ru", "Ru", "Ru", "Ru", "Ru", "Ru"], "positions_angstrom": [[-1.832, 3.592, 5.5], [-1.832, 7.185, 5.5], [-1.832, 10.779, 5.5], [-5.426, 7.185, 5.5], [1.761, 3.592, 5.5], [1.761, 7.185, 5.5], [-0.037, 10.779, 6.444], [-3.631, 7.185, 6.444], [-3.631, 10.779, 6.444], [3.556, 7.185, 6.444], [-0.037, 3.592, 6.444], [-0.037, 7.185, 6.444], [-3.624, 5.389, 7.387], [-3.624, 8.982, 7.387], [-3.624, 12.576, 7.387], [-0.031, 1.795, 7.387], [-0.031, 5.389, 7.387], [-0.031, 8.982, 7.387], [-1.818, 3.592, 8.101], [-1.818, 7.186, 8.101], [-1.818, 10.779, 8.101], [-5.412, 7.186, 8.101], [1.775, 3.592, 8.101], [1.775, 7.186, 8.101], [-1.796, 5.389, 9.085], [-1.796, 8.983, 9.085], [-5.389, 5.389, 9.085], [-5.389, 8.983, 9.085], [1.798, 5.389, 9.085], [-1.796, 1.796, 9.085], [-3.594, 5.39, 10.118], [-3.594, 8.984, 10.118], [-3.594, 12.577, 10.118], [0.0, 1.797, 10.118], [0.0, 5.39, 10.118], [0.0, 8.984, 10.118], [-1.792, 3.597, 10.749], [-1.804, 7.196, 10.706], [-1.797, 10.783, 10.688], [-5.4, 7.186, 10.708], [1.782, 3.596, 10.749], [1.788, 7.189, 10.718], [-0.008, 10.796, 11.704], [-3.599, 7.206, 11.724], [-3.579, 10.795, 11.691], [-3.599, 14.377, 11.732], [-0.001, 3.605, 11.752], [-0.01, 7.206, 11.734], [-3.585, 5.389, 12.693], [-3.694, 9.026, 12.703], [-3.677, 12.556, 12.704], [-0.069, 1.809, 12.75], [-0.057, 5.396, 12.753], [-0.015, 9.023, 12.707], [-1.841, 3.61, 13.494], [-1.842, 7.23, 13.315], [-1.849, 10.801, 13.324], [-5.466, 7.18, 13.317], [1.679, 3.605, 13.499], [1.724, 7.193, 13.35], [-1.933, 5.455, 14.314], [-1.822, 9.03, 14.32], [-1.941, 12.57, 14.325], [-5.399, 8.951, 14.324], [1.662, 5.432, 14.37], [1.772, 8.962, 14.347], [-3.754, 5.787, 15.156], [-3.58, 8.578, 15.169], [-3.697, 13.038, 15.168], [-0.011, 1.529, 15.378], [-0.147, 5.723, 15.385], [-0.066, 8.596, 15.177], [-1.895, 10.852, 17.162], [-0.355, 8.494, 17.179], [1.092, 6.065, 17.173], [-4.574, 10.832, 17.178], [-3.15, 8.501, 17.16], [-1.502, 6.024, 17.181], [-0.084, 3.68, 17.228], [-5.856, 8.524, 17.168], [-4.195, 5.979, 17.142], [-2.763, 3.679, 17.19], [2.345, 8.465, 17.162], [-3.388, 13.191, 17.175], [-3.229, 11.669, 19.244], [-1.752, 9.292, 19.219], [-0.245, 6.907, 19.261], [1.27, 4.497, 19.23], [-4.452, 9.283, 19.21], [-2.931, 6.881, 19.192], [-1.46, 4.499, 19.24], [0.041, 2.113, 19.253], [-5.618, 6.873, 19.199], [-0.558, 11.677, 19.234], [0.952, 9.275, 19.216], [2.45, 6.889, 19.212], [-1.868, 10.876, 21.329], [-0.371, 8.48, 21.329], [1.127, 6.085, 21.329], [-4.563, 10.876, 21.329], [-3.066, 8.48, 21.329], [-1.568, 6.085, 21.329], [-0.071, 3.689, 21.329], [-5.761, 8.48, 21.329], [-4.264, 6.085, 21.329], [-2.766, 3.689, 21.329], [2.324, 8.48, 21.329], [-3.365, 13.272, 21.329], [-3.265, 11.674, 23.457], [-1.768, 9.279, 23.457], [-0.271, 6.883, 23.457], [1.226, 4.488, 23.457], [-4.463, 9.279, 23.457], [-2.966, 6.883, 23.457], [-1.469, 4.488, 23.457], [0.029, 2.092, 23.457], [-5.661, 6.883, 23.457], [-0.57, 11.674, 23.457], [0.927, 9.279, 23.457], [2.424, 6.883, 23.457]]}, "run_times": ["search of a film's placings with PET-MAD (120 atoms): 87 s on 16 vCPUs (AMD EPYC).", "r²SCAN+rVV10 relaxation of a slab, 5 runs (48 to 120 atoms): 32 to 777 s each on 16 vCPUs (AMD EPYC, Intel Xeon).", "r²SCAN+rVV10 levels of a slab (120 atoms): 75 s on 16 vCPUs (AMD EPYC)."]}